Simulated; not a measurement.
{"formula": "KSb2(PO4)(SO4)2", "space_group": "P-1", "property": "refractive index and optical absorption", "method": {"name": "r²SCAN by independent particles, moved to HSE06's gap, without excitons, local fields, phonons or spin–orbit coupling", "program": "dft", "known_error": "In our tests on 54 crystals with direct gaps over 1.2 eV, it missed the refractive index measured below the gap by 3% on average, while Abbe numbers were about a quarter too high, and absorption near the edge was often only half the measured."}, "notes": ["If p, d or f levels of Sb form a band edge, spin–orbit coupling mixes them, which can brighten a weak or forbidden transition, though not one that parity forbids, and can shrink the spread between polarisations.", "Coordinates of k are in the reciprocal axes of the conventional cell.", "The remaining notes are on the crystal's structure and ground state.", "The gap in r²SCAN is typically 20 to 30% too narrow, by our tests."], "caution": "Some of these results are doubtful; see the notes after them.", "values": {"refractive_index_at_long_wavelengths": 1.75, "electronic_permittivity": 3.07, "refractive_index_at_589_nm": 1.78, "refractive_index_at_589_nm_by_polarisation": {"at 21° from b": 1.72, "perpendicular to the bc plane": 1.81, "at 13° from c": 1.81}, "birefringence_at_long_wavelengths": 0.076, "birefringence_at_589_nm": 0.084, "abbe_number": 40, "onset_of_direct_absorption_at_1_per_μm_eV": 5.67, "onset_above_band_gap_eV": 0.05, "onset_of_direct_absorption_at_10_per_μm_eV": 5.71, "direct_absorption_at_589_nm_per_μm": 0, "efficiency_of_an_ideal_solar_cell_0.5_μm_thick_by_direct_absorption_percent": 0.0}, "structure": {"cell": {"a": 5.175, "b": 7.951, "c": 12.629, "alpha": 82.52, "beta": 87.62, "gamma": 86.72}, "sites": [["K", "2i", 0.2266, 0.3402, 0.1492], ["Sb", "2i", 0.2799, 0.2332, 0.4622], ["Sb", "2i", 0.3121, 0.1968, 0.8324], ["P", "2i", 0.2336, 0.5347, 0.6429], ["S", "2i", 0.2027, 0.8882, 0.3399], ["S", "2i", 0.2395, 0.7791, 0.0188], ["O", "2i", -0.0018, 0.6904, 0.0577], ["O", "2i", 0.0137, 0.3478, 0.36], ["O", "2i", 0.0715, 0.1074, 0.6877], ["O", "2i", 0.2102, 0.4263, 0.7529], ["O", "2i", 0.2224, 0.8321, 0.4557], ["O", "2i", 0.243, 0.9445, 0.0569], ["O", "2i", 0.2493, 0.4357, 0.5476], ["O", "2i", 0.2708, 0.7799, 0.9042], ["O", "2i", 0.3135, 0.0559, 0.3112], ["O", "2i", 0.3543, 0.7611, 0.2803], ["O", "2i", 0.4643, 0.667, 0.072], ["O", "2i", 0.475, 0.6385, 0.6444]], "relaxed_in": "r²SCAN", "starting_structure": "a calculated one from the Materials Project"}, "ground_state": {"method": "r²SCAN", "program": "dft", "energy_above_hull_meV_per_atom": 0, "magnetic_order": "none"}, "notes_on_the_results": {"notes": ["Every transition is moved up by 0.86 eV, which makes the least direct gap 5.67 eV, as in HSE06. The band gap in HSE06 is 5.62 eV, and without phonons nothing is absorbed between the two.", "The transition across r²SCAN's least direct gap, at a point near k = (0.46, 0.23, −0.39), is weak: its Kane energy 2|p|²/m is 0.48 eV, as a mean over polarisations. The first transition at that point whose mean Kane energy is 1 eV or more lies 0.10 eV higher. But absorption is strong just above that gap, so the transition across the least direct gap doesn't describe the edge.", "Some polarisation reaches 1 per μm at 5.67 eV, and at 5.94 eV all of them do, a spread of 0.26 eV. The first polarisation lies at 15° from a and the last at 41° from c, 83° apart.", "Up to 13 eV, the mean ε₂, smoothed by 0.1 eV, has peaks of 3.4 at 7.1 eV, 2.7 at 8.6 eV and 2.7 at 11.1 eV.", "Spin–orbit coupling, which is left out, narrows the least direct gap by 0.07 eV, and may move the onsets by as much.", "The onsets share the error of HSE06's gap. In our tests on crystals other than halides to which it gave 4 to 6 eV, HSE06 missed 14 measured band gaps by 0.4 eV on average, nearly always too narrow, and 28 edges of absorption by as much, either way."]}, "run_times": {"this_property": ["HSE06 single point with band energies (36 atoms, 12 k-points, bands at 7 k-points): 55 s on 16 vCPUs (AMD EPYC).", "r²SCAN single point with independent-particle optics (36 atoms, 36 k-points, 18-point k-mesh for the optics, 237 bands, k·p interpolation between the k-points): 53 s on 16 vCPUs (AMD EPYC).", "r²SCAN single point with independent-particle optics (36 atoms, 36 k-points, 1 k-point for the optics, 69 empty bands): 24 s on 16 vCPUs (Intel Xeon).", "Together these used 35 vCPU-minutes."]}}